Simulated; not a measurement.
{"formula": "K2Mo2O5(SeO3)2", "space_group": "Pnma", "property": "orbital make-up of the electronic states", "method": {"name": "r²SCAN, with Löwdin's projections of the states", "program": "our DFT code", "known_error": "In our tests on 61 crystals, our DFT code and VASP agreed within 0.05 eV on a centre and 1 point on a share nine times in ten, but another choice of orbitals often changes a share by 10 to 60% of itself, and typically moves a centre by 0.1 eV, or by 0.3 for an early metal's d and 0.7 for a metal's p."}, "notes": ["Our DFT code projects the states on free atoms' orbitals, made orthogonal by Löwdin's method, and our own script averages over energy, so counts and shares are approximate.", "A shell's centre is the mean energy of the middle 80% of its filled states, over all its element's atoms, and its marks are the means around their 10% and 90% points. Its count includes its share of the bonds, so a formally empty shell has one too.", "What a shell has below the lowest energy that is counted, as in the 2s bands of N, O and F, is left out, so its count can be short.", "Energies are from the valence-band top, and states are counted down to −12 eV, or −17 for K 3p. A shell may have gaps between its marks, so its centre is a mean and needn't be a level. Weight in a distant band can pull a mark far out, and the centre too.", "The shares of the highest filled and the lowest empty state are means over any states that are degenerate with them. Those within 0.3 eV can differ, since a flatter band nearby can outweigh that state.", "The rest of the states lies in shells that aren't named, such as most elements' outer s, or in no orbital, as between the atoms. Most metals' empty p shells aren't projected on, so their neighbours' counts and shares take in part of that weight.", "These states are calculated without spin–orbit coupling, which would split Se 4p.", "The remaining notes are on the crystal's structure and ground state.", "In a wide-gap oxide of Ti, V, Nb, Ta, Mo or W, the gap in r²SCAN is typically 0 to 15% below the measured edge of absorption, by our tests."], "structure": {"cell": {"a": 10.296, "b": 14.74, "c": 6.737}, "sites": [["K", "4a", 0, 0, 0], ["K", "4c", 0.028, 0.25, 0.0283], ["Mo", "8d", 0.1658, 0.1264, 0.4804], ["Se", "8d", 0.1607, 0.6145, 0.5094], ["O", "4c", 0.1228, 0.25, 0.4276], ["O", "8d", 0.0333, 0.6048, 0.6654], ["O", "8d", 0.0888, 0.1157, 0.7062], ["O", "8d", 0.1756, 0.6433, 0.0455], ["O", "8d", 0.1833, 0.5053, 0.4195], ["O", "8d", 0.2084, 0.127, 0.1595]], "relaxed_in": "r²SCAN", "starting_structure": "a calculated one from the Materials Project"}, "values": {"filled_shells": {"K 3p": {"electrons_per_atom": 6.0, "centre_eV": -10.87, "lower_mark_eV": -11.1, "upper_mark_eV": -10.6}, "Mo 4d": {"electrons_per_atom": 3.4, "centre_eV": -4.04, "lower_mark_eV": -5.7, "upper_mark_eV": -2.5}, "Se 4p": {"electrons_per_atom": 2.1, "centre_eV": -4.5, "lower_mark_eV": -6.2, "upper_mark_eV": -1.0}, "O 2p": {"electrons_per_atom": 4.8, "centre_eV": -2.36, "lower_mark_eV": -5.5, "upper_mark_eV": -0.5}}, "shares_within_0.3_eV_of_the_valence_band_top_percent": {"O 2p": 78, "Se 4p": 9, "Mo 4d": 1, "the rest": 11}, "shares_within_0.3_eV_of_the_conduction_band_bottom_percent": {"Mo 4d": 59, "O 2p": 31, "Se 4p": 4, "the rest": 7}, "shares_of_the_highest_filled_state_percent": {"O 2p": 80, "Se 4p": 8, "Mo 4d": 1, "the rest": 11}, "shares_of_the_lowest_empty_state_percent": {"Mo 4d": 57, "O 2p": 28, "Se 4p": 7, "the rest": 7}}, "ground_state": {"method": "r²SCAN", "program": "our DFT code", "energy_above_hull_meV_per_atom": 0, "magnetic_order": "none"}, "notes_on_the_results": {"notes": ["The highest energy at which K 3p holds most of the states is −10.69 eV, with no empty range between that and the next filled states."]}, "run_times": {"this_property": ["Our DFT code, r²SCAN single point with density of states (68 atoms, 36 k-points, 216-point k-mesh for the density of states): 9.0 min on 16 vCPUs (Intel Xeon)."]}}